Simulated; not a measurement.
{"formula": "PbAlPuO6", "space_group": "P-31c", "property": "refractive index and optical absorption", "method": {"name": "r²SCAN by independent particles, moved to HSE06's gap, without excitons, local fields, phonons or spin–orbit coupling", "program": "dft", "known_error": "We have no test on magnets, and in our tests on 54 other crystals with direct gaps over 1.2 eV, it missed the refractive index measured below the gap by 3% on average."}, "notes": ["In a magnet one shift for all transitions is crude, and those within an ion's own shell, which colour many such crystals, are missing. With Pb and Pu, spin–orbit coupling could lower the edge by anything from almost nothing to about 1.2 eV, and no value from this spectrum is corrected for that. If p, d or f levels of Pb and Pu form a band edge, spin–orbit coupling mixes them, which can brighten a weak or forbidden transition, though not one that parity forbids. r²SCAN misplaces the f levels of Pu, so the transitions from or to them are unreliable.", "Spin–orbit coupling, which is left out, splits a partly filled f shell, and may change the gap and this spectrum markedly.", "The onsets share the error of HSE06's gap. We have no test on such magnets, and in our tests on four magnetic dioxides of actinides HSE06 missed the measured gap by 0.3 eV on average.", "The remaining notes are on the crystal's structure and ground state.", "A partly filled 5f shell has several states in r²SCAN, and a calculation can end in one that is up to 0.1 eV per atom above the lowest, with another gap and another ranking of the magnetic orders.", "r²SCAN puts the filled 5f levels of plutonium too high and the empty ones too low, so the real gap may be much wider than r²SCAN's, as it was by 1.5 to 2 eV in our tests of three dioxides.", "The ground state's band edges weren't searched for again with spin–orbit coupling, so its gap with that may be too wide. The ground state's two gaps alone don't show whether spin–orbit coupling has inverted the bands.", "With spin–orbit coupling a gap in r²SCAN is usually too narrow, unless the bands are inverted, so it needn't be nearer the real one than the gap without.", "r²SCAN can choose the wrong magnetic order, or give one to a crystal that really has none."], "caution": "The crystal's structure or ground state is in some doubt; see the notes after the results.", "values": {"refractive_index_at_long_wavelengths": 2.39, "electronic_permittivity": 5.69, "refractive_index_at_589_nm": 2.7, "refractive_index_at_589_nm_by_polarisation": {"across c": 2.71, "along c": 2.7}, "birefringence_at_long_wavelengths": 0.091, "birefringence_at_589_nm": 0.011, "abbe_number": null, "onset_of_direct_absorption_at_1_per_μm_eV": 2.31, "onset_above_band_gap_eV": 0.14, "onset_of_direct_absorption_at_10_per_μm_eV": 2.41, "direct_absorption_at_589_nm_per_μm": 0, "efficiency_of_an_ideal_solar_cell_0.5_μm_thick_by_direct_absorption_percent": 15.9}, "structure": {"cell": {"a": 5.207, "c": 10.811}, "sites": [["Pb", "2b", 0, 0, 0], ["Al", "2c", "1/3", "2/3", 0.25], ["Pu", "2d", "2/3", "1/3", 0.25], ["O", "12i", 0.0121, 0.377, 0.1512]], "relaxed_in": "r²SCAN", "starting_structure": "a calculated one from the Alexandria database"}, "ground_state": {"method": "r²SCAN", "program": "dft", "energy_above_hull_meV_per_atom": 130, "magnetic_order": "antiferromagnetic"}, "notes_on_the_results": {"notes": ["Every transition is moved up by 0.90 eV, which makes the least direct gap 2.19 eV, as in HSE06. The band gap in HSE06 is 2.16 eV, and without phonons nothing is absorbed between the two.", "The transition across r²SCAN's least direct gap is forbidden or nearly so: its Kane energy 2|p|²/m is under 0.01 eV. No transition at that point up to 3.0 eV higher has a mean Kane energy of 1 eV.", "The polarisations' onsets lie close together: their spread, from where one reaches 1 per μm to where all do, is 0.02 eV.", "Up to 9 eV, the mean ε₂, smoothed by 0.1 eV, has 5 peaks, of which the lowest in energy and the most prominent are 3.6 at 2.8 eV, 4.8 at 3.9 eV, 4.8 at 5.8 eV and 6.4 at 7.1 eV.", "The mean index rises by 0.2471 from 656 to 486 nm, for an Abbe number of 6.9, which doesn't count, since the crystal absorbs at or near those wavelengths.", "Sunlight (AM1.5G) offers 11.3 mA/cm² above the band gap of 2.16 eV, of which a film 500 nm thick on a mirror, with no reflection at its front, absorbs 9.3. With only the radiative loss of a perfect absorber with that gap, a film's efficiency would be 15.9%.", "The remaining notes are on the crystal's structure and ground state.", "The ground state's moments on plutonium are the spins alone, without the orbital moments that spin–orbit coupling brings. The real moments on plutonium, and their order, may be quite different, or they may vanish."]}, "run_times": {"this_property": ["HSE06 single point with band energies (36 atoms, 16 k-points, bands at 6 k-points, spin-polarised): 13 min on 16 vCPUs (AMD EPYC).", "HSE06 single point with band energies (36 atoms, 16 k-points, bands at 6 k-points, spin-polarised): 5.0 min on 32 vCPUs (AMD EPYC).", "PBEsol+U single point, 2 runs (36 atoms, 6 k-points, spin-polarised): 14 to 19 s each on 4 vCPUs (AMD EPYC).", "PBEsol+U search for the lowest filling of the orbitals (36 atoms, 6 k-points, spin-polarised, light settings): 12 s on 4 vCPUs (AMD EPYC).", "r²SCAN single point with independent-particle optics, 2 runs (36 atoms, 96 k-points, spin-polarised): 3.1 min (1 k-point for the optics, 94 empty bands) and 68 min (156 empty bands, k·p interpolation between the k-points) on 16 vCPUs.", "Together these used 25 vCPU-hours."]}}